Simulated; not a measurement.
{"formula": "Ba6SnGe2", "space_group": "Immm", "property": "refractive index and optical absorption", "method": {"name": "r²SCAN by independent particles, moved to HSE06's gap, without excitons, local fields, phonons or spin–orbit coupling", "program": "dft", "known_error": "We have no test on magnets, and in our tests on 54 other crystals with direct gaps over 1.2 eV, it missed the refractive index measured below the gap by 3% on average."}, "notes": ["In a magnet one shift for all transitions is crude, and those within an ion's own shell, which colour many such crystals, are missing.", "The onsets share the error of HSE06's gap. We have no test on such magnets, and in our tests on 44 magnetic insulators of 3d metals HSE06 missed the measured gap by 0.7 eV on average.", "Coordinates of k are in the reciprocal axes of the conventional cell.", "The remaining notes are on the crystal's structure and ground state.", "r²SCAN can choose the wrong magnetic order, or give one to a crystal that really has none."], "caution": "The crystal's structure or ground state is in some doubt; see the notes after the results.", "structure": {"cell": {"a": 10.885, "b": 11.63, "c": 11.988}, "sites": [["Ba", "8l", 0, 0.2019, 0.2266], ["Ba", "8m", 0.3017, 0, 0.329], ["Ba", "8n", 0.2865, 0.1787, 0], ["Sn", "2a", 0, 0, 0], ["Sn", "2c", 0.5, 0.5, 0], ["Ge", "4g", 0, 0.3772, 0], ["Ge", "4j", 0.5, 0, 0.1108]], "relaxed_in": "r²SCAN", "starting_structure": "a calculated one from the Alexandria database"}, "values": {"refractive_index_at_long_wavelengths": 4.17, "electronic_permittivity": 17.4, "refractive_index_at_589_nm": 3.45, "refractive_index_at_589_nm_by_polarisation": {"along a": 3.19, "along b": 3.76, "along c": 3.39}, "birefringence_at_long_wavelengths": 0.042, "birefringence_at_589_nm": 0.575, "abbe_number": null, "onset_of_direct_absorption_at_1_per_μm_eV": 0.72, "onset_above_band_gap_eV": 0.25, "onset_of_direct_absorption_at_10_per_μm_eV": 0.95, "direct_absorption_at_589_nm_per_μm": 48, "efficiency_of_an_ideal_solar_cell_0.5_μm_thick_by_direct_absorption_percent": 11.7}, "ground_state": {"method": "r²SCAN", "program": "dft", "energy_above_hull_meV_per_atom": 72, "magnetic_order": "antiferromagnetic"}, "notes_on_the_results": {"notes": ["Every transition is moved up by 0.20 eV, which makes the least direct gap 0.48 eV, as in HSE06. That is also its band gap, to within 0.02 eV.", "The transition across r²SCAN's least direct gap, at the zone-boundary point k = (0.5, 0.5, 0), is forbidden or nearly so: its Kane energy 2|p|²/m is under 0.01 eV. The first transition at that point whose mean Kane energy is 1 eV or more lies 1.61 eV higher.", "The polarisations' onsets lie close together: their spread, from where one reaches 1 per μm to where all do, is 0.05 eV.", "Up to 7 eV, the mean ε₂, smoothed by 0.1 eV, has peaks of 20 at 1.3 eV and 16 at 2.3 eV.", "Light of 589 nm lies above the direct gap, so the index there is the real part of a complex one, which we haven't tested and which can change fast with the wavelength. The mean index doesn't rise from 656 nm to 486, where it is 3.57 and 2.78, so it has no Abbe number.", "Sunlight (AM1.5G) offers 66.8 mA/cm² above the band gap of 0.47 eV, of which a film 500 nm thick on a mirror, with no reflection at its front, absorbs 59.9. With only the radiative loss of a perfect absorber with that gap, a film's efficiency would be 11.7%.", "The remaining notes are on the crystal's structure and ground state.", "In r²SCAN, a gap as narrow as this crystal's is often half the real one, or less."]}, "run_times": {"this_property": ["HSE06 single point with band energies, 2 runs (18 atoms, 16 k-points, spin-polarised): 2.1 min (bands at 5 k-points) and 2.2 min (bands at 6 k-points) on 32 vCPUs (Intel Xeon).", "r²SCAN single point with independent-particle optics (18 atoms, 72 k-points, 36-point k-mesh for the optics, 287 bands, k·p interpolation between the k-points, spin-polarised): 98 s on 16 vCPUs (AMD EPYC).", "r²SCAN single point with independent-particle optics (18 atoms, 72 k-points, 1 k-point for the optics, 86 empty bands, spin-polarised): 3.2 min on 16 vCPUs (Intel Xeon).", "Together these used 3.6 vCPU-hours."]}}